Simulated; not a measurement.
{"formula": "Sr13Al6Si8O", "space_group": "C2/m", "property": "vacancy", "of": {"defect": "Al vacancy", "site": ["Al", "4i", 0.0658, 0, 0.3092], "ends_as": "Si on Al's site beside a vacancy of Si", "charge": 0}, "method": {"name": "r²SCAN supercell, relaxed in a fixed cell", "program": "dft", "known_error": "In 25 pure metals the vacancy's energy was 0.3 eV from the measured one on average and up to 1.1 eV off; no alloy or metallic compound was checked, and of magnetic compounds only two oxides, whose O vacancies were 0.3 and 0.9 eV too high."}, "notes": ["It is in a supercell of 56 atoms that repeats every 9.7 Å.", "Its cell was run without spin, so no moment was looked for.", "In the compound the chemical potential of Al is at most its element's, and wherever it is lower, the vacancy costs less by as much.", "An element's sites are numbered in the order in which the structure lists them."], "structure": {"cell": {"a": 22.861, "b": 4.833, "c": 17.538, "beta": 125.25}, "sites": [["Sr", "2a", 0, 0, 0], ["Sr", "4i", 0.3056, 0, 0.3523], ["Sr", "4i", 0.3061, 0, 0.1089], ["Sr", "4i", 0.3154, 0, 0.609], ["Sr", "4i", 0.3475, 0, 0.8843], ["Sr", "4i", 0.4974, 0, 0.1402], ["Sr", "4i", 0.4984, 0, 0.3797], ["Al", "4i", 0.0658, 0, 0.3092], ["Al", "4i", 0.0692, 0, 0.5523], ["Al", "4i", 0.0726, 0, 0.7948], ["Si", "4i", 0.13, 0, 0.2338], ["Si", "4i", 0.1325, 0, 0.965], ["Si", "4i", 0.1386, 0, 0.4834], ["Si", "4i", 0.1443, 0, 0.7282], ["O", "2b", 0, 0.5, 0]], "relaxed_in": "r²SCAN", "starting_structure": "a calculated one from the Materials Project"}, "values": {"formation_energy_with_its_atom_put_in_its_element_eV": 1.1, "the_same_with_no_atom_moved_eV": 2.26, "element_as": "fcc Al (space group Fm-3m)", "change_of_net_moment_muB": null}, "ground_state": {"method": "r²SCAN", "program": "dft", "energy_above_hull_meV_per_atom": 5, "magnetic_order": "none"}, "notes_on_the_results": {"notes": ["Of the sites that DFT relaxed, the cheapest is Al1.", "Relaxing moves the nearest atoms: 2 Si by 0.05 to 2.46 Å inwards; 1 Al by 0.07 Å inwards. One Si atom moves into the empty site and leaves its own, so the defect is an antisite beside a vacancy of Si. The distances that shorten by 0.4 Å or more, to under 3.6 Å, are 1 Al–Si from 4.36 to 2.50 Å, 1 Si–Si from 4.27 to 2.45 Å and 2 Si–Sr from 5.51 to 3.39 Å.", "A learned potential (PET-OMat) gave DFT its first guesses. It also pushed the atoms around this vacancy to look for other minima, and the lowest that it reached in that way led DFT to the form that counts. Such a search can miss a still lower one. Also relaxed: Al3 from a pushed guess, 0.04 eV higher (its largest move is Si's 2.47 Å and its shortest new contact is Si–Si at 2.46 Å); Al1 from its first guess, 0.82 eV higher (its largest move is Si's 0.29 Å); Al2, 0.84 eV higher (its largest move is Sr's 0.22 Å); Al3 from its first guess, 0.92 eV higher. Part of that comparison is only on the relaxation's coarser k-points."]}, "run_times": {"this_property": ["The learned potential PET-OMat, relaxations of a supercell with a vacancy (55 atoms, 3 defect positions): 81 s on 16 vCPUs (AMD EPYC).", "r²SCAN relaxation in a fixed cell, 6 runs (12 k-points): from 46 s (55 atoms, 6 steps) to 79 s (55 atoms, 5 steps) on 16 vCPUs, summing to 6.0 min.", "r²SCAN single point, 8 runs: from 21 s (28 atoms, 24 k-points) to 5.5 min (55 atoms, 96 k-points) on 16 vCPUs (Intel Xeon), summing to 20 min.", "Together these used 7.3 vCPU-hours.", "Its runs, timed or not, include those on the perfect crystal, but not any shared ones behind its element's energy."]}}